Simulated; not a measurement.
{"formula": "Co3NiPt12", "space_group": "P4/mmm", "property": "relaxed structure and formation energy", "method": {"name": "r²SCAN", "program": "our DFT code", "known_error": "On magnetic metals in our tests, it missed measured formation enthalpies by 0.08 eV per atom and volumes by 2% on average. Its competing phases and elements may have used any of our builds. Put on one zero, their energies agreed within 0.13 meV per atom in nine of ten, but about one magnetic run in fifty ended in another state."}, "notes": ["A learned potential took the relaxation's first steps, and DFT finished it. No distortion of lower symmetry was looked for, except any that an order of spins or orbitals brings, so the crystal may be unstable against one.", "The values with spin–orbit coupling rest on a further run, with no atom moved and the spins started along c. All the others leave it out. In our tests on six compounds, our DFT code and VASP differed by 0.01 eV per atom on average in the coupling's effect on the formation energy.", "The hull is built from a list of measured and predicted phases of these elements, in the same method. Most of those were relaxed by a learned potential and then loosely by DFT, which in a few left the potential's cell as it was.", "In our tests the cohesive energies of 22 transition metals missed by 0.4 eV per atom on average, and a compound carries its elements' errors in proportion.", "The states at the Fermi level are averaged over about 0.1 eV.", "A label such as Co1 counts that element's sites, in the structure's order.", "The formation energy is relative to ferromagnetic fcc Co (lower in r²SCAN than its usual form), ferromagnetic fcc Ni and fcc Pt.", "Our list of phases has no other structure of this formula, so none was compared.", "r²SCAN puts the magnetic metals Cr, Fe and Co too low in energy beside many of their compounds, so one that has been made can seem unstable, most of all where that element is among its competing phases. In our tests, the formation energies of CoSb, Co₂P, Zr₂Co, HfCo₂, FeGe, FeSi and Cr₃Si lay about 0.1 to 0.2 eV per atom above measured ones, but those of Pt's alloys with Cr or Fe (CrPt₃, FePt, FePt₃ and Fe₃Pt) lay about as far below.", "r²SCAN can give a metal moments that are too large, or that the real one lacks, and can choose the wrong order."], "values": {"formation_energy_eV_per_atom": -0.122, "energy_above_hull_meV_per_atom": 3, "cohesive_energy_eV_per_atom": 5.56, "band_gap_eV": 0.0, "states_at_fermi_level_per_eV_per_atom": 0.98, "unenhanced_sommerfeld_coefficient_mJ_per_K2_per_mol_of_atoms": 2.3, "density_g_per_cm3": 18.52, "volume_Å3_per_atom": 14.44, "magnetic_order": "ferromagnetic", "kind_of_order_is_decided_in_this_method": true, "net_moment_μB_per_formula_unit": 10.82, "formation_energy_with_spin_orbit_eV_per_atom": -0.108, "band_gap_with_spin_orbit_eV": 0.0, "states_at_fermi_level_with_spin_orbit_per_eV_per_atom": 1.0, "dimensions_of_bonding": 3, "is_polar": false, "nearest_neighbours_Å": {"Co–Pt": 2.72, "Ni–Pt": 2.73, "Pt–Pt": 2.73}, "neighbours": {"Co1 and Co2": "12 Pt at 2.72 to 2.75 Å [cuboctahedron]", "Ni": "12 Pt at 2.73 Å [cuboctahedron]", "Pt1, Pt3 and Pt4": "4 Co at 2.73 to 2.75 Å and 8 Pt at 2.73 to 2.74 Å [cuboctahedron]", "Pt2": "8 Pt at 2.73 Å and 4 Ni at 2.73 Å [cuboctahedron]", "Pt5": "2 Co at 2.72 Å, 2 Ni at 2.73 Å and 8 Pt at 2.73 Å [cuboctahedron]"}, "shortest_distances_of_other_pairs_Å": {"Co–Ni": 3.84, "Co–Co": 3.86, "Ni–Ni": 3.86}, "lowest_mixture_of_other_formulas": [{"formula": "Co2Pt7", "space_group": "Fmmm", "share_of_atoms": 0.75, "formation_energy_eV_per_atom": -0.123, "structure_is_by_analogy": true}, {"formula": "CoNi2Pt6", "space_group": "Fmmm", "share_of_atoms": 0.188, "formation_energy_eV_per_atom": -0.136, "structure_is_by_analogy": true}, {"formula": "NiPt2", "space_group": "I4/mmm", "share_of_atoms": 0.062, "formation_energy_eV_per_atom": -0.125, "structure_is_from": "Alexandria"}], "energy_above_that_mixture_meV_per_atom": 3}, "structure": {"cell": {"a": 3.865, "c": 15.465}, "sites": [["Co", "1a", 0, 0, 0], ["Co", "2g", 0, 0, 0.2517], ["Ni", "1b", 0, 0, 0.5], ["Pt", "1c", 0.5, 0.5, 0], ["Pt", "1d", 0.5, 0.5, 0.5], ["Pt", "2h", 0.5, 0.5, 0.2503], ["Pt", "4i", 0, 0.5, 0.1254], ["Pt", "4i", 0, 0.5, 0.3753]], "relaxed_in": "r²SCAN", "before_relaxation": {"source": "a calculated one from the Alexandria database", "space_group": "P4/mmm", "cell": {"a": 3.884, "c": 15.603}, "sites": [["Co", "1a", 0, 0, 0], ["Co", "2g", 0, 0, 0.2515], ["Ni", "1b", 0, 0, 0.5], ["Pt", "1c", 0.5, 0.5, 0], ["Pt", "1d", 0.5, 0.5, 0.5], ["Pt", "2h", 0.5, 0.5, 0.2496], ["Pt", "4i", 0, 0.5, 0.125], ["Pt", "4i", 0, 0.5, 0.3745]]}}, "run_times": {"relaxation_and_ground_state": ["The learned potential PET-OMat, first guess at the structure, which DFT may not use (16 atoms): 11 s on 4 vCPUs (Intel Xeon).", "Our DFT code, r²SCAN single point, 5 runs (16 atoms): from 25 s (196 k-points, light settings) to 1.9 min (200 k-points, spin-polarised, light settings) on 4 vCPUs (Intel Xeon), summing to 5.8 min.", "Our DFT code, r²SCAN single point, 10 runs (spin-polarised): from 10 s (16 atoms, 256 k-points, light settings) to 2.6 min (32 atoms, 128 k-points, light settings) on 16 vCPUs, summing to 13 min.", "Our DFT code, r²SCAN relaxation, 5 runs (spin-polarised): from 20 s (16 atoms, 196 k-points, 5 steps) to 2.6 min (32 atoms, 432 k-points, 4 steps) on 16 vCPUs, summing to 6.5 min.", "Our DFT code, r²SCAN single point, 2 runs (16 atoms, 196 k-points, spin-polarised, light settings): 3.4 to 5.4 min each on 4 vCPUs (Intel Xeon).", "Our DFT code, r²SCAN single point, 3 runs (spin-polarised, light settings): from 36 s (32 atoms, 100 k-points) to 6.8 min (64 atoms, 64 k-points) on 16 vCPUs, summing to 8.7 min.", "Our DFT code, r²SCAN single point with band energies (16 atoms, 864 k-points, bands at 111 k-points, spin-polarised): 1.9 min on 16 vCPUs (Intel Xeon).", "Our DFT code, r²SCAN single point with density of states (16 atoms, 98 k-points, 784-point k-mesh for the density of states, spin-polarised): 31 s on 16 vCPUs (Intel Xeon).", "Our DFT code, r²SCAN+SOC single point with density of states (16 atoms, 98 k-points, 784-point k-mesh for the density of states): 3.2 min on 16 vCPUs (Intel Xeon).", "Together these used 10 vCPU-hours."]}}